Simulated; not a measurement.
{"film": "amorphous In₂O₃", "defect": "one added H", "method": "Plane-wave PAW DFT in VASP 6.6.1, with the potentials In_d, Ga_d_GW, Zn, O and H, at 450 eV, in a periodic amorphous cell of about 72 metal atoms, made self-consistent at the one k-point (¼, ¼, ¼). Each run begins with a rough one in PBEsol, which in a charged cell gives a BRMIX warning, as it starts from neutral atoms. Every run is a single point at a structure that r²SCAN relaxed in our DFT code, in a cell that a learned potential had quenched. A defect's structure is a minimum from a search about one site. It needn't be the lowest there, nor its charge the stable one. The cell has one defect for about 100 O, and a uniform background cancels any charge. Its O are matched to the perfect film's by the least movement, which also names any vacant site, and a distance from the defect is from the nearest of that site and its H. r²SCAN and LAK are meta-GGAs, and HSE06 is a screened hybrid. A quadrupole coupling, as NMR sees it, is C_Q = eQV_zz/h, where V_zz is the largest principal value in size of the electric field gradient at the nucleus, with the atoms at rest and no spin. η is that tensor's asymmetry, from 0 to 1, and near 1 the sign of C_Q means little. Q is 2.85783 for ²H, −25.58 for ¹⁷O, 772 for ¹¹⁵In, 107 for ⁷¹Ga and 122 for ⁶⁷Zn, in mb (Pyykkö, Mol. Phys. 116, 1328, 2018), the last good to 8%. The cores are frozen, so their polarisation is left out. The atoms described are any H, any hydroxyl's O, the nearest metal to any H on metal and, where electrons are trapped, the nearby metal or pair of metals whose spheres gain most s electrons in r²SCAN. Beside an H, those must also match the metals that hold the electrons in our DFT code. If that leaves no O or no metal, the most changed one is added, which is that within 4 Å whose 1s level the defect moves most, up or down. In, Ga and Zn count as bonded to O within 2.65, 2.35 and 2.5 Å, and to H within 2.45, 2.2 and 2.25, and H to O within 1.3.", "film's_making": "The film is modelled by 7 cubic, periodic and stoichiometric cells of 180 atoms, with no surface and no hydrogen of their own. A learned potential cooled each from a melt, at 30 K/ps from 1,900 to 700 K, at no pressure. Most compositions were cooled more slowly, but those like this one then tend to crystallise. 5 more of this film's cells were dropped for beginning to crystallise. r²SCAN relaxed the cells to zero pressure, though a cube keeps a shear stress of about 1 GPa, and aged them: it put a vacancy (neutral, and +2) or a proton at each O, or a hydride beside each metal atom, relaxed, undid that and relaxed again, and kept any form that was over 0.04 eV lower with no O–O or metal–metal bond. A wider search can still find lower ones. A sputtered or ALD film isn't made so, and its structure may differ.", "known_errors": "Against PySCF's r²SCAN with all electrons in 11 small molecules, the gradients at In, Ga and Zn were on average 10 to 12% too small with the usual potentials, and 2 to 4% with semicore ones, which free the next s and p shells. With either they were about 4% too small at O, and 3% too large at H. In four cells of amorphous InGaZnO₄, semicore potentials raised In's by 10%, Ga's by 9% and Zn's by 4%. No value here is corrected for that. In five defects' cells with the usual potentials, a cutoff of 600 eV or four k-points moved an element's in r²SCAN by under 1% on average. No larger cell was tried, and no second code has repeated a film.", "lab_check": "Against seven measured couplings of Zn, Ga and O in crystalline oxides and hydroxides, r²SCAN's median miss was 20%, which misses our bar of 15%, LAK's 20% and HSE06's 18%. r²SCAN's were 20 to 26% too small at three Ga, 43% at the one Zn, and up to 17% too large at three O. With semicore potentials, which we tried afterwards, its median miss was 18%. We found none at In or H, or in a film.", "series": "Quadrupole couplings: added H atoms in amorphous In₂O₃", "cell": {"name": "cell 5, site 128", "atoms_with_no_defect": "In72 O108", "side_Å": 13.43, "film's_density_g/cm³": 6.77}, "charge": "−1", "hydrogen_is": "H on metal", "atoms_within_4_Å_of_the_defect_or_described_below,_by_their_numbers_in_this_cell,_xyz_in_Å": "H 180: 0.00 0.00 0.00; In 58: 0.26 2.00 -0.64; In 30: -1.92 -0.36 -1.01; In 16: 1.81 0.08 1.57; O 144: 1.17 0.60 -2.05; In 8: 1.14 -1.88 -1.26; O 148: -1.99 1.66 -0.35; O 176: 1.12 2.07 1.36; O 122: 0.27 -0.87 2.59; O 150: -0.80 -1.81 -1.91; O 128: 2.17 -1.74 0.63; O 169: -2.29 -1.56 0.77; In 49: -0.72 -2.49 1.79; O 115: 0.32 -3.49 0.25; O 145: 3.68 0.43 0.31; O 86: -0.70 2.79 -2.40; O 93: -1.58 1.56 3.07; In 42: 3.28 0.84 -1.73; In 13: -2.83 2.20 1.50; O 78: 2.55 2.75 -1.13; O 160: 3.13 -1.38 -1.94", "about_this_form": ["This form came from a search for H on metal, which usually isn't the lowest at this charge: in r²SCAN a hydroxyl beside a metal–metal bond is often lower.", "The film doesn't go back once this defect is undone, so its changes include a lasting rearrangement."], "nuclei": [{"nucleus": "²H of atom 180", "is": "an H on metal", "neighbours_(and_how_many_O_each_metal_has)": "In at 2.11 Å (6 O), In at 2.20 Å (5 O), In at 2.40 Å (5 O); nearest O at 2.44 and 2.61 Å", "C_Q_MHz": {"r²SCAN": -0.019, "LAK": -0.02, "HSE06": -0.02}, "η": {"r²SCAN": 0.2, "LAK": 0.2, "HSE06": 0.2}}, {"nucleus": "¹⁷O of atom 78", "is": "the most changed O within 4 Å", "neighbours_(and_how_many_O_each_metal_has)": "In at 2.08 Å (5 O), In at 2.13 Å (5 O), In at 2.15 Å (6 O), In at 2.46 Å (6 O)", "from_the_defect_Å": 3.92, "in_the_perfect_film": "In at 2.07 Å (5 O), In at 2.15 Å (5 O), In at 2.21 Å (6 O), In at 2.30 Å (6 O)", "moved_from_there_Å": 0.25, "in_the_perfect_film_in_r²SCAN": {"C_Q_MHz": 2.52, "η": 0.22}, "C_Q_MHz": {"r²SCAN": 3.14, "LAK": 2.9, "HSE06": 3.36}, "η": {"r²SCAN": 0.53, "LAK": 0.58, "HSE06": 0.5}}, {"nucleus": "¹¹⁵In of atom 58", "is": "the nearest metal to an H on metal", "neighbours": "O at 2.16, 2.18, 2.19, 2.25, 2.29 and 2.46 Å; H at 2.11 Å; nearest metal In at 3.15 Å", "from_the_defect_Å": 2.11, "in_the_perfect_film": "O at 2.10, 2.12, 2.16, 2.18, 2.22 and 2.30 Å; nearest metal In at 3.10 Å", "moved_from_there_Å": 0.24, "in_the_perfect_film_in_r²SCAN": {"C_Q_MHz": 243, "η": 0.37}, "C_Q_MHz": {"r²SCAN": 157, "LAK": 156, "HSE06": 164}, "η": {"r²SCAN": 0.62, "LAK": 0.62, "HSE06": 0.61}}], "other_atoms_within_4_Å": {"columns": "the atom (and its neighbours), its distance from the defect in Å, C_Q in MHz in the perfect film in r²SCAN, the same here in r²SCAN, LAK and HSE06, and η here in r²SCAN", "rows": ["In 30 (5 O and 1 H, was 6 O) 2.20 -184 -195 -195 -206 0.10", "In 16 (5 O and 1 H, was 6 O) 2.40 82 144 144 151 0.42", "O 144 (In4) 2.44 3.56 1.88 1.77 1.94 0.68", "In 8 (6 O) 2.53 -189 -313 -312 -329 0.76", "O 148 (In4) 2.61 -2.10 -2.38 -2.24 -2.50 0.37", "O 176 (In4) 2.72 -1.65 1.95 1.81 2.09 0.89", "O 122 (In3) 2.75 5.21 5.23 4.79 5.55 0.47", "O 150 (In3) 2.75 4.99 5.72 5.19 6.05 0.29", "O 128 (In4) 2.85 -0.82 1.84 1.77 1.87 0.65", "O 169 (In4) 2.87 -3.03 -3.11 -2.94 -3.29 0.66", "In 49 (5 O) 3.15 125 106 105 111 0.81", "O 115 (In4) 3.51 -1.41 -1.81 -1.72 -1.90 0.82", "O 145 (In4) 3.72 -2.51 -2.99 -2.78 -3.16 0.54", "O 86 (In4) 3.75 -2.33 -1.56 -1.49 -1.66 0.66", "O 93 (In4) 3.79 -2.64 -2.57 -2.41 -2.68 0.88", "In 42 (5 O) 3.80 286 -132 -130 -140 0.40", "In 13 (6 O) 3.89 -112 -109 -108 -114 0.45", "O 160 (In4) 3.93 -3.54 -2.39 -2.26 -2.51 0.93"]}, "run_times": ["r²SCAN ground state, with core levels and field gradients, in VASP, 2 runs (180 to 181 atoms): 460 to 911 s each on 16 vCPUs (AMD EPYC).", "LAK ground state, with core levels and field gradients, in VASP (181 atoms): 890 s on 16 vCPUs (AMD EPYC).", "HSE06 ground state, with core levels and field gradients, in VASP (181 atoms): 2,034 s on 16 vCPUs (AMD EPYC)."]}